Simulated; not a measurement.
{"formula": "Ca2HfZrO6", "space_group": "P2_1/c", "property": "point defect", "of": {"defect": "Nb on Hf's site"}, "method": {"name": "HSE06 supercell at one k-point, with the atoms held where r²SCAN left them after a search in PBEsol, and corrected for its size", "program": "VASP 6.6.1, with our DFT code for the band gap and the permittivities, and pydefect 0.10.1 for the correction"}, "notes": ["Charges from +1 to −3 were calculated, in a supercell of 80 atoms whose images lie 11.1 Å apart. There, at one mean-value k-point, away from Γ, VASP relaxed 20 defect structures with PBEsol, and then, with r²SCAN, the best at each charge that the defect held. A relaxation stops, often at its first step in the second functional, once it is predicted to gain under 4 meV more in the first or 8 meV in the second, and that gain is counted. One that runs out of steps may have up to 50 meV left. The size correction (after Kumagai and Oba) uses a static permittivity of 27 to 45 by axis.", "Each charge's spin was chosen at a k-point that splits degenerate levels, and in PBEsol unless another came close there, so a higher one may be the true one. Only the nearest neighbours are listed, so longer bonds may be left out.", "The remaining notes are on the crystal's structure and ground state.", "The gap in r²SCAN is typically 20 to 30% too narrow, by our tests."], "caution": "Some of these results are doubtful; see the notes after them.", "structure": {"cell": {"a": 5.567, "b": 5.753, "c": 9.737, "beta": 124.85}, "sites": [["Ca", "4e", 0.2367, 0.051, 0.7501], ["Hf", "2a", 0, 0, 0], ["Zr", "2d", 0.5, 0, 0.5], ["O", "4e", 0.1407, 0.2016, 0.4436], ["O", "4e", 0.2449, 0.6998, 0.444], ["O", "4e", 0.3549, 0.0401, 0.2489]], "relaxed_in": "r²SCAN", "starting_structure": "a calculated one from the Alexandria database"}, "values": {"host_band_gap_eV": 5.86, "stable_charges": [1, 0, -1, -2], "transition_levels": [{"charges": "+1/0", "above_valence_band_eV": 4.31, "below_conduction_band_eV": 1.55}, {"charges": "0/-1", "above_valence_band_eV": 4.85, "below_conduction_band_eV": 1.01}, {"charges": "-1/-2", "above_valence_band_eV": 5.59, "below_conduction_band_eV": 0.26}]}, "ground_state": {"method": "r²SCAN", "program": "our DFT code", "energy_above_hull_meV_per_atom": 0, "magnetic_order": "none"}, "notes_on_the_results": {"notes": ["VASP then ran HSE06 on five of the defect's structures and on the perfect cell, with the atoms held. Those are the states that were stable in r²SCAN or might become so, with any other spin that lay lowest in PBEsol but that neither of the two could hold, and the hybrid hasn't tested any other charge. The valence-band top is the perfect cell's highest level, moved by r²SCAN's step from its k-point to the true top, and the gap of 5.9 eV is HSE06's by our DFT code. These values leave out spin–orbit coupling, which narrows the ground state's gap by 0.03 eV.", "As the Fermi level rises through the gap, the defect's charge goes from +1 to 0, then −1, then −2. (+1/0) lies 4.31 eV above the valence-band top and 1.55 eV below the conduction-band bottom. (0/−1) lies 4.85 eV above the valence-band top and 1.01 eV below the conduction-band bottom. (−1/−2) lies 5.59 eV above the valence-band top and 0.26 eV below the conduction-band bottom.", "Counting from the valence-band top, the study from r²SCAN's energies, in the same gap, has (+1/0) at 4.43 eV; (0/−1) at 4.85 eV; (−1/−2) at 5.43 eV.", "At a charge of +1, it has 6 O at 2.02 Å, where Hf had 6 O at 2.08 Å. At a charge of 0, with one unpaired electron and 86% of the atoms' spin on one Nb, it has 6 O at 2.03 to 2.11 Å, where Hf had 6 O at 2.08 Å. At a charge of −1, with two unpaired electrons and 88% of the atoms' spin on one Nb, it has 6 O at 2.12 to 2.15 Å, where Hf had 6 O at 2.08 Å. At a charge of −2, with three unpaired electrons and 83% of the atoms' spin on one Nb, it has 6 O at 2.17 Å, where Hf had 6 O at 2.08 Å.", "In HSE06 some of the charge is in a band at a charge of −3, so that state is left out.", "Where Nb has a partly filled d or f shell, its levels are less sure, since its structures and spins come from semilocal functionals, and a hybrid too can misplace such a shell. That near the conduction-band bottom, and at so high a charge, (−1/−2) may not lie in the gap at all, given the error of the correction for the cell's size.", "HSE06 often makes so wide a gap too narrow, by a few tenths of an eV or, in the widest, by over 2 eV, so levels may lie further from one edge or both than is given, and one just inside the true gap may be missed."], "on_the_method": {"known_error": "Twenty donors' levels were 0.13 eV from measured ones on average, but the eight deeper than 0.1 eV were 0.3 off and the worst 1.2."}}, "run_times": {"this_property": ["Our DFT code, r²SCAN single point (20 atoms, 36 k-points): 16 s on 4 vCPUs (Intel Xeon).", "Our DFT code, HSE06 single point with band energies (20 atoms, 24 k-points, bands at 3 k-points): 71 s on 16 vCPUs (AMD EPYC).", "Our DFT code, r²SCAN single point with band energies (20 atoms, 72 k-points, bands at 4 k-points): 28 s on 4 vCPUs (Intel Xeon).", "Our DFT code, r²SCAN DFPT Γ-point phonons, permittivity and Born charges with their ground state (20 atoms, 36 k-points, further k-points of its own for the field's response): 61 s on 16 vCPUs (AMD EPYC).", "pydefect, finite-size charge corrections, 27 runs: 2 to 3 s each on 4 vCPUs, summing to 57 s.", "Its runs, timed or not, include those on the perfect crystal, and the semilocal search for the defect's structures."]}}